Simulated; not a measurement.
{"formula": "Ti5Fe4Cu", "space_group": "P4/mmm", "property": "magnetic moments under pressure", "method": {"name": "r²SCAN, from cells of slightly less and more volume with the shape and atoms relaxed, at 0 K", "program": "dft", "known_error": "In our tests of r²SCAN on three strongly magnetic metals, the net moment's fall with pressure was within 12% of the measured one in two of them, but three times too small in YFe₂, and in 29 crystals whose d ln m/d ln V was 1 or more, another meta-GGA found no magnetic order in half, and typically differed by a factor of two in the rest."}, "notes": ["The remaining notes are on the crystal's structure and ground state.", "r²SCAN puts the magnetic metals Cr, Fe and Co too low in energy beside many of their compounds, so one that has been made can seem unstable, most of all where that element is among its competing phases.", "r²SCAN can give a metal moments that are too large, or that the real one lacks, and can choose the wrong order."], "caution": "Some of these results are doubtful; see the notes after them.", "values": {"log_moment_slope_with_log_volume": null, "hydrostatic_bulk_modulus_GPa": null}, "structure": {"cell": {"a": 2.975, "c": 15.047}, "sites": [["Ti", "1a", 0, 0, 0], ["Ti", "2g", 0, 0, 0.1959], ["Ti", "2g", 0, 0, 0.3916], ["Fe", "2h", 0.5, 0.5, 0.0984], ["Fe", "2h", 0.5, 0.5, 0.2974], ["Cu", "1d", 0.5, 0.5, 0.5]], "relaxed_in": "r²SCAN", "starting_structure": "a calculated one from the Alexandria database"}, "ground_state": {"method": "r²SCAN", "program": "dft", "energy_above_hull_meV_per_atom": 24, "magnetic_order": "ferrimagnetic", "kind_of_order_is_decided_in_this_method": false}, "notes_on_the_results": {"notes": ["Under pressure the stress doesn't follow the strain smoothly, as happens near a transition, so the numbers that follow may be far off, and don't count as results. With 2% less and more volume (steps of 0.02 in ln V), and the shape and atoms relaxed, in the same magnetic order, the pressure changes by +2.12 and +0.04 GPa, which is a bulk modulus of 52.0 GPa. Each 1% of volume changes a by 0.48% and c by 0.04%. The integral of the spin density's size, which is 0.93 μB per atom, changes by −28.75% when squeezed and by +35.41% when stretched, so d ln m/d ln V is 16.04. The net moment changes by −0.263 and +0.772 μB per formula unit.", "Its elastic constants didn't settle whether the structure is mechanically stable, and these results are for it with its symmetry kept.", "The remaining notes are on the crystal's structure and ground state.", "The magnetic order is undecided, since the lowest states are too close to rank with confidence."]}, "run_times": {"this_property": ["r²SCAN relaxation in a fixed cell, 7 runs (10 atoms, 676 k-points, spin-polarised): from 31 s (3 steps) to 60 s (4 steps) on 16 vCPUs (AMD EPYC), summing to 5.5 min."]}}